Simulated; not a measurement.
{"formula": "YFeF5", "space_group": "C2/c", "property": "electronic permittivity and Born charges", "method": {"name": "HSE06 perturbation theory, with the ions held, on the structure from r²SCAN+U (U = 2.5 eV on Fe), in its magnetic order", "program": "dft", "known_error": "In our tests of HSE06 on 15 magnetic insulators, beside four in which it gave no value or didn't finish, the electronic permittivity was typically 6% from the measured one, and no crystal's mean error was much over 10%, except in two compounds of Eu, whose values were 20 and 51% too high."}, "notes": ["The indices and the reflectance, at normal incidence, hold well below the gap and above the vibrations, and the polarisability is by Clausius and Mossotti's relation. A single permittivity is a mean over directions, and the single index and the reflectance follow from the mean electronic permittivity. The principal indices are listed lowest first, and the birefringence is their spread.", "Tensors have x along a and y in the plane of a and b, and a Born tensor is that of the atom at its site's listed position, with a row for each direction of the field. An element's sites are numbered in the structure's order.", "The structure's stability wasn't tested in HSE06.", "The remaining notes are on the crystal's structure and ground state.", "In our tests on five chlorides and bromides, the gap in r²SCAN with a U was up to 1.5 eV too narrow. We have tested no fluoride, whose gap may be several eV too narrow.", "r²SCAN+U can choose the wrong magnetic order, or give one to a crystal that really has none."], "values": {"electronic_permittivity": 2.14, "refractive_index": 1.46, "principal_refractive_indices": [1.457, 1.461, 1.47], "birefringence": 0.013, "reflectance_below_the_gap": 0.035, "electronic_polarisability_Å3_per_formula_unit": 6.91, "electronic_permittivity_tensor": [[2.15, 0, 0.01], [0, 2.12, 0], [0.01, 0, 2.14]], "born_charges_e": [{"site": "Y", "mean": 3.61, "tensor": [[3.72, 0, 0.01], [0, 3.44, 0], [0.03, 0, 3.67]]}, {"site": "Fe", "mean": 2.33, "tensor": [[2.5, -0.23, 0.26], [-0.24, 2.34, 0.31], [0.24, 0.24, 2.16]]}, {"site": "F1", "mean": -1.15, "tensor": [[-0.78, 0, 0.28], [0, -1.37, 0], [0.28, 0, -1.3]]}, {"site": "F2", "mean": -1.2, "tensor": [[-0.79, -0.12, 0.29], [-0.07, -1.49, 0.18], [0.29, 0.24, -1.31]]}, {"site": "F3", "mean": -1.19, "tensor": [[-1.92, -0.14, -0.57], [-0.1, -0.71, -0.01], [-0.57, -0.03, -0.95]]}]}, "structure": {"cell": {"a": 9.003, "b": 6.804, "c": 7.532, "beta": 114.16}, "sites": [["Y", "4e", 0, 0.4492, 0.25], ["Fe", "4a", 0, 0, 0], ["F", "4e", 0, 0.1238, 0.25], ["F", "8f", 0.0094, 0.3179, 0.9645], ["F", "8f", 0.2394, 0.0263, 0.6256]], "relaxed_in": "r²SCAN+U (U = 2.5 eV on Fe)", "starting_structure": "a calculated one from the Alexandria database"}, "ground_state": {"method": "r²SCAN+U", "program": "dft", "energy_above_hull_meV_per_atom": 62, "magnetic_order": "antiferromagnetic"}, "run_times": {"this_property": ["HSE06 single point (14 atoms, 16 k-points, spin-polarised): 2.2 min on 16 vCPUs (Intel Xeon).", "HSE06 DFPT permittivity and Born charges with their ground state (14 atoms, 16 k-points, further k-points of its own for the field's response, spin-polarised): 4.9 min on 16 vCPUs (Intel Xeon).", "Together these used 1.9 vCPU-hours."]}}